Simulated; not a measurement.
{"formula": "TiMn2AlC2", "space_group": "P6_3/mmc", "property": "electric field gradients and quadrupole couplings", "method": {"name": "r²SCAN", "program": "dft", "known_error": "In our tests on 74 crystals, none a known magnet or with a U, 83 quadrupole couplings lay typically 10% from the measured ones, but small ones can be far off, and in four salts with nearly degenerate d orbitals Fe's Mössbauer splittings were mostly 1.6 to 3 times too large."}, "notes": ["The gradients are for atoms at rest. Vzz is the tensor's principal value of largest size. A coupling is the size of eQVzz/h, for the isotope's tabulated quadrupole moment Q (Stone, IAEA, INDC(NDS)-0833, 2021).", "The gradients are those of the magnetic state, whose order, uneven filling of the orbitals or slight distortion can give a site a gradient or an asymmetry that the structure's symmetry forbids. Where it makes a site's atoms differ, the largest is given. An NQR line leaves out the hyperfine field of that order, which would split it.", "The remaining notes are on the crystal's structure and ground state.", "r²SCAN can give a metal moments that are too large, or that the real one lacks, and can choose the wrong order."], "caution": "Some of these results are doubtful; see the notes after them.", "values": {"sites": {"Ti": {"Vzz_1e21_V_per_m2": 0.78, "asymmetry": 0.0, "isotope": "49Ti", "quadrupole_coupling_size_MHz": 4.68, "highest_NQR_line_MHz": 1.0}, "Mn": {"Vzz_1e21_V_per_m2": -1.7, "asymmetry": 0.0, "isotope": "55Mn", "quadrupole_coupling_size_MHz": 13.5, "highest_NQR_line_MHz": 4.06}, "Al": {"Vzz_1e21_V_per_m2": -2.94, "asymmetry": 0.0, "Vzz_axis": "along c", "isotope": "27Al", "quadrupole_coupling_size_MHz": 10.4, "highest_NQR_line_MHz": 3.12}, "C": {"Vzz_1e21_V_per_m2": 0.01}}}, "structure": {"cell": {"a": 2.93, "c": 17.662}, "sites": [["Ti", "2a", 0, 0, 0], ["Mn", "4f", "1/3", "2/3", 0.1305], ["Al", "2b", 0, 0, 0.25], ["C", "4f", "1/3", "2/3", 0.5762]], "relaxed_in": "r²SCAN", "starting_structure": "a calculated one, made by putting other elements into a structure from the Materials Project or the Crystallography Open Database and relaxing it with the learned potential PET-OMat"}, "ground_state": {"method": "r²SCAN", "program": "dft", "energy_above_hull_meV_per_atom": 7, "magnetic_order": "antiferromagnetic"}, "notes_on_the_results": {"notes": ["By Löwdin's projections, Al's p orbital along the axis of Vzz holds 0.99 electrons, and the two across it 0.72 each on average. These counts move charge from anions to cations, so they compare only between sites with like neighbours, and to about 0.03 electron. In our tests such counts followed large changes of a gradient, but not always those of about 10%.", "At Ti, Mn and C, a coarser mesh of k-points may change the gradient by up to a quarter, or by 0.04 × 10²¹ V/m² where it is small.", "At C the asymmetry comes out as 0.00. Only Vzz is given as a value, and it shows only that the gradient is near zero, since in a metal so small a one may be mostly the k-mesh's noise."]}, "run_times": {"this_property": ["r²SCAN single point with electric field gradients, 2 runs (12 atoms, spin-polarised): 15 s (867 k-points) and 42 s (1,936 k-points) on 16 vCPUs (AMD EPYC).", "r²SCAN single point (12 atoms, 867 k-points, spin-polarised): 26 s on 16 vCPUs (AMD EPYC).", "Together these used 22 vCPU-minutes."]}}